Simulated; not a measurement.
{"formula": "BaNiPdSb2", "space_group": "I-4m2", "property": "Mössbauer parameters", "of": {"nucleus": "121Sb"}, "method": {"name": "r²SCAN", "program": "dft", "known_error": "In our tests its isomer shifts missed 16 measured ones by 0.5 mm/s on average, and its quadrupole couplings missed 83 measured ones of various elements, three of them Sb's, by 10% in the median."}, "notes": ["The parameters are for atoms at rest. Velocities are for the γ ray of 37.13 keV. The coupling is eQVzz, for the ground level's tabulated quadrupole moment Q of −543 mb (Stone, IAEA, INDC(NDS)-0833, 2021).", "The isomer shift is against InSb, from the density at the nucleus by a straight line that is fitted to the measured shifts of 16 sites. In our tests that line put InSb itself at +0.47 mm/s, and not at zero. How well it ranks similar crystals hasn't been tested.", "Spin–orbit coupling is left out, which can move the gradients at and beside Sb. In our tests it moved some heavy elements' by next to nothing, and Bi's in Bi₂Se₃ by over half."], "values": {"sites": {"Sb": {"isomer_shift_mm_per_s": 0.6, "quadrupole_coupling_mm_per_s": -9.4, "Vzz_1e21_V_per_m2": 21.4, "asymmetry": 0.15, "Vzz_axis": "along c"}}}, "structure": {"cell": {"a": 4.647, "c": 11.127}, "sites": [["Ba", "2a", 0, 0, 0], ["Ni", "2c", 0, 0.5, 0.25], ["Pd", "2d", 0, 0.5, 0.75], ["Sb", "4e", 0, 0, 0.3591]], "relaxed_in": "r²SCAN", "starting_structure": "a calculated one from the Alexandria database"}, "ground_state": {"method": "r²SCAN", "program": "dft", "energy_above_hull_meV_per_atom": 44, "magnetic_order": "none"}, "notes_on_the_results": {"notes": ["By Löwdin's projections, Sb's valence shell holds 1.59 s and 3.56 p electrons, of which the p orbital along the axis of Vzz holds 1.04 electrons, and the two across it 1.26 each on average. These counts move charge from anions to cations, so they compare only between sites with like neighbours, and to about 0.03 electron. In our tests such counts followed large changes of a gradient, but not always those of about 10%. In a few test crystals an s electron was worth about −19 mm/s of shift, and a p electron +1."]}, "run_times": {"this_property": ["r²SCAN single point with electric field gradients (5 atoms, 3,888 k-points): 21 s on 16 vCPUs (AMD EPYC).", "r²SCAN single point with electric field gradients (5 atoms, 1,600 k-points): 28 s on 4 vCPUs (AMD EPYC).", "r²SCAN single point (5 atoms, 864 k-points): 35 s on 4 vCPUs (AMD EPYC).", "Together these used 9.8 vCPU-minutes."]}}